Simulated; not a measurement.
{"subject": "Segregation of Mg to the coincidence interface of Mo(001) with TiN(001)", "series": ["Guests at the coincidence interface of Mo(001) with TiN(001), in which the guest changes", "Mg at the interfaces of Mo (bcc), in which the other material or the faces that meet changes"], "method": "Plane-wave PAW r²SCAN, at a cutoff of 510 eV, with no spin–orbit coupling, zero-point energy or entropy. The periodic cell has 146 sites and one guest for every 0.79 nm² of the interface, 8.9 Å from its images. Its size is fixed, and its second interface, whose atoms are held, is 15.0 Å away across the Mo. The learned potential PET-MAD proposed forms at the interface from 28 starts. r²SCAN relaxed 7 of those forms, mostly the likeliest to be lowest. The perfect crystal, in a cell of 128 sites, was searched likewise. The starts had the guest both on sites and in holes, and an atom that it replaces goes to the perfect crystal. The interface has more symmetry than the whole cell, so some of the forms that were relaxed may be near copies. Only the lowest of any that match is listed. A guest beside a vacancy wasn't tried, and a large one may lie lower there. Nor was it tried on the sites of the TiN or inside that, where it may lie lower. Relaxations ran to 0.015 eV/Å, looser than the program's default, on 5 k-points with a Gaussian smearing of 0.25 eV. Each energy is a single point on 33 k-points, at a smearing of 0.15 eV, with a search for lower electronic states, extrapolated to no smearing. In those the program solves a few k-points and interpolates to the rest, which isn't its default, and the search's trials take a coarser mesh. The other cells' meshes are about as dense. The other methods are such single points on r²SCAN's lowest structures, scaled to their own volume of Mo: PBEsol (480 eV, lengths × 0.9932) and RPBE (480 eV, lengths × 1.008). Neighbours are an element's atoms up to 1.25 times as far as its nearest. A segregation energy is a form's energy less that of the guest's lowest form in the perfect crystal, so a negative one means that the interface binds it. Whether the guest would dissolve or precipitate isn't tested.", "known_errors": "In our tests on 6 cases at interfaces, twice the area moved the lowest segregation energy by 0.04 eV on average (8% of the mean size, and at most 0.11 eV), and the change in the work of separation by 0.07 eV on average (8% of the mean size, and at most 0.18 eV). Harder searches on other potentials found a form over 0.05 eV lower, in the bulk or at the interface, in none of 20 random cases, and on the faces in 4 of 20. None of those tests had a compound wire or SiO2. ", "lab_check": "Too few measurements could be compared to pass or fail our segregation energies at interfaces. Against the only one, a loosely measured enthalpy at Al's interface with Al₂O₃, r²SCAN bound the guest too weakly, by 57% of the measured size.", "clean_interface": {"method": "r²SCAN", "surface_cells_of_wire_and_partner": [8, 9], "angle_between_their_shortest_lattice_vectors_deg": 45.0, "wire_strain_percent": 0, "partner_principal_strains_percent": [-0.7, -0.7], "wire_thickness_A": 15.0, "partner_thickness_A": 8.7, "wire_atoms_in_a_full_layer": 8, "wire_atoms_added_at_the_interface": 2, "wires_outer_layers": [{"atoms": 10, "spacing_from_the_partners_first_layer_A": 2.23}], "pairs_across_the_interface": {"Mo-N": {"shortest_A": 2.03, "within_2.7_A": {"pairs_per_nm2": 11.3, "mean_A": 2.19}}, "Mo-Ti": {"shortest_A": 2.56, "within_3.77_A": {"pairs_per_nm2": 46.6, "mean_A": 3.04}}}, "work_of_separation_J_m2": 2.38, "parted_face": "The faces keep the interface's own arrangement or number of atoms, so they aren't both perfect.", "work_of_adhesion_against_a_perfect_face_J_m2": 2.26, "work_of_parting_one_layer_within_the_wire_J_m2": 4.89, "found_by": "learned potentials' searches over translations and the number of the wire's atoms, with the lowest forms relaxed in r²SCAN. The orientation and termination were chosen, and the interface was kept sharp."}, "in_the_perfect_crystal": [{"form": "in place of Mo", "r²SCAN": {"site_without_the_guest": {"neighbours": "14 Mo at a mean 2.91 Å", "Voronoi_volume_A3": 15.6}, "guest_to_neighbours_A": {"Mo": [2.78, 2.78, 2.78, 2.78, 2.78, 2.78, 2.78, 2.78, 3.12, 3.12, 3.12, 3.12, 3.12, 3.12]}, "guest_Voronoi_volume_A3": 16.1, "largest_move_of_the_host_A": 0.05, "guest_Bader_charge_e": 1.57}}], "at_the_interface": [{"form": "in place of Mo, 1.8 Å from the plane", "r²SCAN": {"site_without_the_guest": {"neighbours": "1 Ti at a mean 2.56 Å, 9 Mo at a mean 2.73 Å and 4 N at a mean 3.54 Å", "Voronoi_volume_A3": 15.3}, "guest_to_neighbours_A": {"Mo": [2.69, 2.69, 2.69, 2.7, 2.88, 2.88, 2.88, 2.89, 2.91], "Ti": [2.78], "N": [3.33, 3.34, 3.35, 3.36]}, "guest_Voronoi_volume_A3": 16.9, "largest_move_of_the_host_A": 0.43, "guest_Bader_charge_e": 1.38, "segregation_energy_eV": -0.78}}, {"form": "in place of Mo, 1.3 Å from the plane (the roomiest site)", "r²SCAN": {"site_without_the_guest": {"neighbours": "1 N at a mean 2.35 Å, 9 Mo at a mean 3.00 Å and 4 Ti at a mean 3.19 Å", "Voronoi_volume_A3": 17.7}, "guest_to_neighbours_A": {"N": [2.23], "Mo": [2.95, 2.95, 2.95, 2.96, 3.19, 3.19, 3.19, 3.19, 3.42, 3.42, 3.42, 3.43, 3.51]}, "guest_Voronoi_volume_A3": 18.4, "largest_move_of_the_host_A": 0.13, "guest_Bader_charge_e": 1.6, "segregation_energy_eV": -0.71}}, {"form": "in place of Mo, 1.2 Å from the plane", "r²SCAN": {"site_without_the_guest": {"neighbours": "1 N at a mean 2.30 Å, 7 Mo at a mean 2.82 Å and 4 Ti at a mean 3.15 Å", "Voronoi_volume_A3": 16.3}, "guest_to_neighbours_A": {"N": [2.34], "Mo": [2.75, 2.75, 2.75, 2.75, 2.88, 3.19, 3.2, 3.43], "Ti": [2.76, 3.16, 3.17, 3.4]}, "guest_Voronoi_volume_A3": 17.4, "largest_move_of_the_host_A": 0.15, "guest_Bader_charge_e": 1.55, "segregation_energy_eV": -0.47}}, {"form": "in place of Mo, 1.2 Å from the plane", "r²SCAN": {"site_without_the_guest": {"neighbours": "1 N at a mean 2.32 Å, 7 Mo at a mean 2.81 Å and 4 Ti at a mean 3.15 Å", "Voronoi_volume_A3": 16.3}, "guest_to_neighbours_A": {"N": [2.36], "Mo": [2.74, 2.74, 2.75, 2.75, 2.88, 3.19, 3.19], "Ti": [2.76, 3.17, 3.17, 3.4]}, "guest_Voronoi_volume_A3": 17.4, "largest_move_of_the_host_A": 0.15, "guest_Bader_charge_e": 1.55, "segregation_energy_eV": -0.45}}, {"form": "in place of Mo, 3.0 Å from the plane", "r²SCAN": {"site_without_the_guest": {"neighbours": "10 Mo at a mean 2.84 Å", "Voronoi_volume_A3": 16.5}, "guest_to_neighbours_A": {"Mo": [2.63, 2.74, 2.74, 2.75, 2.84, 2.84, 3.03, 3.03, 3.08, 3.08, 3.11, 3.26]}, "guest_Voronoi_volume_A3": 17.4, "largest_move_of_the_host_A": 0.14, "guest_Bader_charge_e": 1.54, "segregation_energy_eV": -0.14}}, {"form": "in place of Mo, 0.8 Å from the plane (the tightest site)", "r²SCAN": {"site_without_the_guest": {"neighbours": "1 N at a mean 2.03 Å and 4 Mo at a mean 2.58 Å", "Voronoi_volume_A3": 15.1}, "guest_to_neighbours_A": {"N": [2.09], "Mo": [2.55, 2.71, 2.8, 2.8], "Ti": [2.85, 2.85, 3.01, 3.02]}, "guest_Voronoi_volume_A3": 16.5, "largest_move_of_the_host_A": 0.23, "guest_Bader_charge_e": 1.52, "segregation_energy_eV": -0.01}}], "lowest_form": {"segregation_energy_eV": {"r²SCAN": -0.78, "PBEsol": -0.81, "RPBE": -0.73}, "agreement": "The methods agree on the sign. In r²SCAN, PBEsol and RPBE the interface binds the guest. They span 0.08 eV, or 10% of the largest."}, "cohesion": {"method": "The cell is parted between its two materials by 13 Å of vacuum, with a dipole correction, and relaxed. The change in the work of separation is the guest's energy on the faces less that in its lowest form at the interface (Rice and Wang's measure), so a positive one strengthens it and a negative one embrittles it. This is ideal brittle parting, with no plasticity, and it matters only as far as the guest gathers there. r²SCAN relaxed 5 of the potential's forms on the faces. Some places that would also draw an added Mo atom out of the perfect crystal aren't counted for an added guest. The two materials stay joined at the cell's second interface.", "lab_check": "This sort missed its lab check, of the sign of a guest's effect on adhesion. With the guest in the lowest form that counted on either face, r²SCAN (in some cases r²SCAN+rVV10) had the right sign in 12 of 13 cases where it lowers a measured adhesion, and in 6 of 11 where it raises one (3 of 11 before we found values on oxides' faces unsound, and stopped counting them). With the guest kept on the wire's face those were 9 of 13 and 9 of 11. Most of the measurements are loose, and a bare face can be far more reactive than a real one.", "with_the_guest_on_the_face_of_the_wire": {"form": "in place of Mo, 1.0 Å beneath the outermost plane of the face of Mo, though open to the vacuum", "r²SCAN": {"site_without_the_guest": {"neighbours": "6 Mo at a mean 2.75 Å"}, "guest_off_that_site_A": 0.47, "guest_to_neighbours_A": {"Mo": [2.9, 2.9, 2.92, 2.93, 3.21, 3.26, 3.26, 3.29, 3.39]}, "largest_move_of_the_host_A": 0.08, "guest_Bader_charge_e": 1.36, "change_in_work_function_eV": -0.02, "segregation_energy_eV": -2.16}, "change_in_work_of_separation_eV_per_guest": {"r²SCAN": -1.38, "PBEsol": -1.4, "RPBE": -1.24}, "at_this_coverage": {"r²SCAN": {"J_m2": -0.28, "percent_of_the_clean_work": -11.7}}, "agreement": "The methods agree on the sign. In r²SCAN, PBEsol and RPBE it lowers the work of separation of the interface. They span 0.16 eV, or 11% of the largest."}, "with_the_guest_on_the_face_of_the_other_material": {"form": "added, 2.2 Å beyond the outermost plane of the face of TiN", "r²SCAN": {"guest_to_neighbours_A": {"N": [2.18]}, "largest_move_of_the_host_A": 0.06, "guest_Bader_charge_e": 0.39, "change_in_work_function_eV": 0.83, "segregation_energy_eV": 0.31}, "change_in_work_of_separation_eV_per_guest": {"r²SCAN": 1.09, "PBEsol": 1.06, "RPBE": 1.09}, "at_this_coverage": {"r²SCAN": {"J_m2": 0.22, "percent_of_the_clean_work": 9.2}}, "agreement": "The methods agree on the sign. In r²SCAN, PBEsol and RPBE it raises the work of this parting, which isn't the easiest. They span 0.03 eV, or 3% of the largest."}}, "structure": {"about": "The lowest form at the interface, relaxed in r²SCAN, in Å, from the guest outwards. The interface is normal to z.", "cell": [[6.301, 6.301, 0.0], [-6.301, 6.301, 0.0], [-0.391, -0.391, 23.641]], "atoms": "Mg 0.00 0.00 0.00; Mo -1.65 1.65 -1.34; Mo -1.65 -1.65 -1.34; Mo 1.66 1.65 -1.34; Mo 1.65 -1.65 -1.34; Ti 0.00 0.00 2.78; Mo 0.00 2.86 0.38; Mo 2.86 0.00 0.38; Mo 0.01 -2.86 0.38; Mo -2.86 0.00 0.37; Mo 0.00 0.00 -2.91; N -2.11 0.00 2.58; N 0.00 -2.12 2.58; N 0.00 2.12 2.60; N 2.12 0.00 2.60; Ti -2.03 -2.04 2.77; Ti -2.04 2.04 2.78; Ti 2.04 2.04 2.78; Ti 2.04 -2.04 2.78; Mo -3.12 0.00 -2.92; Mo 0.00 3.12 -2.92; Mo 0.00 -3.12 -2.92; Mo 3.12 0.00 -2.92; Mo -4.07 2.23 0.80; Mo -2.23 4.07 0.81; Mo -2.23 -4.07 0.80; Mo -4.07 -2.23 0.80; N 0.01 0.00 4.82; Mo 1.57 1.57 -4.51; Mo -1.57 1.57 -4.51; Mo 1.58 -1.58 -4.51; Mo -1.57 -1.57 -4.51; Ti -4.25 0.00 2.78; Ti 0.00 4.25 2.77; Ti 0.01 -4.25 2.77; Ti 4.25 0.00 2.77; Mo -4.84 1.46 -1.47; Mo -1.46 4.84 -1.46; Mo 1.46 4.84 -1.47; Mo 4.84 1.46 -1.47; Ti -2.10 0.00 4.83; Ti 0.01 -2.10 4.84; Ti 0.00 2.11 4.86; Ti 2.11 0.00 4.86; Mo 3.15 3.15 -2.90; Mo -3.15 3.15 -2.90; N -4.20 -2.10 2.82; N -2.10 -4.20 2.82; N -4.20 2.10 2.83; N -2.10 4.20 2.83; N -2.10 -2.10 4.83; N -2.09 2.10 4.86; N 2.11 -2.10 4.86; N 2.11 2.10 4.86; Mo 0.00 0.00 -6.05; Mo -6.30 0.00 0.36; N -4.19 0.00 4.87; N 0.00 -4.20 4.87; N 0.00 4.20 4.88; N 4.20 0.00 4.88; Mo -1.59 4.71 -4.51; Mo 1.58 4.72 -4.53; Mo 4.72 1.58 -4.53; Mo -4.72 1.58 -4.53; Ti -4.20 -2.10 4.84; Ti -2.10 -4.20 4.84; Ti -4.19 2.10 4.86; Ti -2.10 4.20 4.86; Mo 0.00 3.14 -6.07; Mo 3.14 0.00 -6.07; Mo -3.14 0.00 -6.07; Mo 0.00 -3.14 -6.08; N -6.30 0.00 2.69; Ti -0.01 -0.01 6.94; Mo 0.00 6.30 -3.01; N -2.10 0.01 6.97; N 0.01 -2.10 6.97; N 0.01 2.10 6.98; N 2.11 0.00 6.98; Mo -3.15 3.15 -6.06; Mo 3.15 3.15 -6.06; Ti -2.11 -2.11 6.99; Ti 2.12 2.12 6.99; Ti -2.10 2.13 7.01; Ti 2.13 -2.10 7.00; Mo 1.58 1.57 -7.67; Ti -6.30 0.00 4.93; Mo -1.58 1.57 -7.68; Mo 1.57 -1.58 -7.68; Mo -1.57 -1.58 -7.70; Ti -4.18 -0.02 6.99; Ti -0.01 -4.18 6.99; Ti -0.01 4.20 7.04; Ti 4.20 -0.02 7.04; N -4.20 2.10 6.98; N -4.21 -2.10 7.00; N -2.10 -4.21 7.00; N -2.09 4.21 7.02; Mo 0.00 6.30 -6.08; Mo -1.58 4.72 -7.63; N -0.01 -0.01 9.15; Mo 1.59 4.72 -7.68; Mo 4.73 1.58 -7.68; Mo -4.72 1.58 -7.68; Mo -0.01 -0.01 -9.23; Ti 0.05 2.05 9.05; Ti 2.05 0.05 9.05; Ti -2.08 0.02 9.06; Ti 0.02 -2.09 9.06; N -6.30 0.00 6.99; N -2.09 -2.09 8.95; N 2.13 2.13 9.13; N -2.12 2.12 9.15; N 2.12 -2.12 9.15; Mo 0.01 3.14 -9.21; Mo 3.14 0.01 -9.21; Mo -3.14 0.00 -9.23; Mo 0.00 -3.14 -9.23; N -4.16 -0.01 9.15; N -0.01 -4.16 9.15; N -0.02 4.19 9.26; N 4.19 -0.03 9.26; Ti -4.24 2.06 9.05; Mo -3.16 3.14 -9.22; Mo 3.16 3.16 -9.22; Ti -2.09 4.21 9.15; Ti -4.24 -2.09 9.15; Ti -2.09 -4.25 9.15; Ti -6.23 0.07 9.02; Mo 1.57 1.56 -10.85; Mo -1.57 1.56 -10.86; Mo 1.56 -1.57 -10.86; Mo -1.57 -1.58 -10.90; Mo 0.01 6.31 -9.21; Mo -0.33 -0.33 11.30; Mo -0.49 2.99 11.35; Mo 2.99 -0.49 11.35; Mo -1.58 4.72 -10.67; Mo -3.65 -0.35 11.30; Mo -0.34 -3.65 11.30; Mo 2.66 2.66 11.29; Mo 1.60 4.73 -10.82; Mo 4.73 1.60 -10.82; Mo -4.72 1.58 -10.85; Mo -3.38 2.92 11.30; Mo -0.57 5.73 11.38"}, "run_times": ["relaxations with the learned potential PET-MAD, which propose the guest's sites, 3 runs (128 to 146 atoms): 106 to 220 s each on 16 vCPUs (AMD EPYC).", "r²SCAN relaxation, 13 runs (128 to 146 atoms): 151 to 1,967 s each on 8 vCPUs (AMD EPYC, Intel Xeon).", "r²SCAN single point, with a search for lower electronic states, in the DFT code, 3 runs (128 to 146 atoms): 35 to 78 s each on one H200.", "r²SCAN single point, with a search for lower electronic states, in the DFT code, 10 runs (128 to 147 atoms): 48 to 100 s each on one H100.", "PBEsol stresses of the perfect crystal, for its lattice, in the DFT code (1 atoms): 5 s on 16 vCPUs (AMD EPYC).", "PBEsol single point, with a search for lower electronic states, in the DFT code, 2 runs (128 atoms): 269 to 489 s each on 16 vCPUs (AMD EPYC, Intel Xeon).", "RPBE stresses of the perfect crystal, for its lattice, in the DFT code (1 atoms): 4 s on 16 vCPUs (AMD EPYC).", "RPBE single point, with a search for lower electronic states, in the DFT code, 4 runs (128 to 147 atoms): 19 to 40 s each on one H100.", "RPBE single point, with a search for lower electronic states, in the DFT code (128 atoms): 164 s on 16 vCPUs (AMD EPYC).", "PBEsol single point, with a search for lower electronic states, in the DFT code, 5 runs (146 to 147 atoms): 28 to 41 s each on one H100.", "RPBE single point, with a search for lower electronic states, in the DFT code, 2 runs (146 atoms): 24 to 34 s each on one H200.", "r²SCAN relaxation (146 atoms): 21 s on one H200.", "r²SCAN relaxation, 6 runs (146 to 147 atoms): 24 to 34 s each on one H100."]}